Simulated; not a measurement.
{"formula": "Sc4C3", "space_group": "I-43d", "property": "point defect", "of": {"defect": "interstitial Sc"}, "method": {"name": "HSE06 supercell at one k-point, with the atoms held where r²SCAN left them after a search in PBEsol, and corrected for its size", "program": "VASP 6.6.1, with our DFT code for the band gap and the permittivities, our DFT code for the step to the valence-band top, and pydefect 0.10.1 for the correction", "known_error": "This sort of defect wasn't checked systematically, but donors' levels deeper than 0.1 eV were 0.3 eV from measured ones on average, and anion vacancies' 0.5 eV. Any check of this hybrid's levels against measurement, here or in the notes, used r²SCAN's step from the supercell's highest filled level to the valence-band top. None was repeated with the hybrid's own step, which is used here. That step is calculated in our DFT code, and is taken to be the same in VASP."}, "notes": ["Each charge's spin was chosen in PBEsol, at a k-point that splits degenerate levels, so a higher one may be the true one. Only the nearest neighbours are listed, so longer bonds may be left out.", "The remaining notes are on the crystal's structure and ground state.", "In an intermetallic compound, boride, carbide or silicide of a transition metal, the gap in r²SCAN can be too wide as well as too narrow."], "caution": "Some of these results are doubtful; see the notes after them.", "values": {"host_band_gap_eV": 1.01, "stable_charges": [3, 2, 1, 0], "transition_levels": [{"charges": "+3/+2", "above_valence_band_eV": 0.15, "below_conduction_band_eV": 0.86}, {"charges": "+2/+1", "above_valence_band_eV": 0.62, "below_conduction_band_eV": 0.39}, {"charges": "+1/0", "above_valence_band_eV": null, "below_conduction_band_eV": null}]}, "structure": {"cell": {"a": 7.203}, "sites": [["Sc", "16c", 0.0491, 0.0491, 0.0491], ["C", "12a", 0.375, 0, 0.25]], "relaxed_in": "r²SCAN", "starting_structure": "a calculated one from the Materials Project"}, "ground_state": {"method": "r²SCAN", "program": "our DFT code", "energy_above_hull_meV_per_atom": 0, "magnetic_order": "none"}, "notes_on_the_results": {"notes": ["Charges from +3 to −3 were calculated, in a supercell of 56 atoms whose images lie 10.2 Å apart. There, at one mean-value k-point, away from Γ, VASP relaxed 16 defect structures with PBEsol, and then, with r²SCAN, the best at each charge that the defect held. A relaxation stops, often at its first step in the second functional, once it is predicted to gain under 4 meV more in the first or 8 meV in the second, and that gain is counted. One that runs out of steps may have up to 50 meV left. The size correction (after Kumagai and Oba) uses a static permittivity of 52.", "VASP then ran HSE06 on four of the defect's structures and on the perfect cell, with the atoms held. Those are the states that were stable in r²SCAN or might become so, and the hybrid hasn't tested any other charge. The valence-band top is the perfect cell's highest level, moved by HSE06's own step from its k-point to the true top, and the gap of 1.0 eV is HSE06's by our DFT code. The step from the perfect cell's highest filled level to the valence-band top is 0.75 eV, by two HSE06 runs in our DFT code on r²SCAN's structures: the perfect supercell at its one k-point, and the crystal's own cell on a k-mesh. Having only one k-point shifts that level, usually downwards through the exact exchange, and counting the step from it cancels that error.", "A carrier is widely spread in the hybrid. In so small a cell its exchange with itself and the size correction then make its level too deep, so that isn't settled.", "As the Fermi level rises through the gap, the defect's charge goes from +3 to +2, then +1, then 0. (+3/+2) lies 0.15 eV above the valence-band top and 0.86 eV below the conduction-band bottom. (+2/+1) lies 0.62 eV above the valence-band top and 0.39 eV below the conduction-band bottom. (+1/0) isn't settled, and came out 0.64 eV above the valence-band top and 0.37 eV below the conduction-band bottom. No negative state was found to be stable in the gap.", "At a charge of +3, it has 4 C at 2.21 Å and 4 Sc at 2.39 to 2.43 Å. At a charge of +2, with one unpaired electron and 72% of the atoms' spin on two Sc, it has 3 C at 2.15 Å and 2 Sc at 2.45 to 2.53 Å, and 2 Sc atoms have moved 0.9 to 1.0 Å away from it. At a charge of +1, it has 3 C at 2.16 Å and 2 Sc at 2.45 to 2.48 Å, and 2 Sc atoms have moved 0.9 Å away from it. At a charge of 0, with one unpaired electron and 55% of the atoms' spin on three Sc, it has 3 C at 2.17 Å and 2 Sc at 2.43 to 2.46 Å, and 2 Sc atoms have moved 0.9 Å away from it.", "At a charge of 0 a carrier has a wide orbital, which in so small a cell gains up to 0.18 eV too much by exchange with itself, so it may be bound that much less.", "Where Sc has a partly filled d or f shell, its levels are less sure, since its structures and spins are r²SCAN's, and a hybrid too can misplace such a shell. That near the valence-band top, and at so high a charge, (+3/+2) may not lie in the gap at all, given the error of the correction for the cell's size."]}, "run_times": {"this_property": ["Our DFT code, r²SCAN single point (14 atoms, 4×4×4 k-mesh): 8 s on 4 vCPUs (AMD EPYC).", "Our DFT code, HSE06 single point with band energies (14 atoms, 5×5×5 k-mesh, bands at 2 k-points): 63 s on 16 vCPUs (AMD EPYC).", "Our DFT code, r²SCAN single point with band energies (14 atoms, 5×5×5 k-mesh, bands at 4 k-points): 8 s on 4 vCPUs (AMD EPYC).", "Our DFT code, r²SCAN DFPT Γ-point phonons, permittivity and Born charges with their ground state (14 atoms, 6×6×6 k-mesh, 10×10×10 k-mesh for the density and further k-points of its own for the field's response): 57 s on 16 vCPUs (AMD EPYC).", "pydefect, finite-size charge corrections, 23 runs: 2 to 3 s each on 4 vCPUs, summing to 50 s.", "Our DFT code, HSE06 single point of the perfect supercell for the step to the valence-band top (56 atoms, 1 k-point): 11 s on 16 vCPUs (Intel Xeon).", "Our DFT code, HSE06 single point with band edges for the step to the valence-band top (14 atoms, 125 k-points): 17 s on 16 vCPUs (Intel Xeon).", "Its runs, timed or not, include those on the perfect crystal, and the semilocal search for the defect's structures."]}}